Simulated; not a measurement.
{"formula": "AgNb3O8", "space_group": "Cm", "property": "refractive index and optical absorption", "method": {"name": "r²SCAN by independent particles, moved to HSE06's gap, without excitons, local fields, phonons or spin–orbit coupling", "program": "dft", "known_error": "In our tests on 54 crystals with direct gaps over 1.2 eV, it missed the refractive index measured below the gap by 3% on average, while Abbe numbers were about a quarter too high, and absorption near the edge was often only half the measured."}, "notes": ["The onsets share the error of HSE06's gap. In our tests on 25 oxides of early transition metals to which it gave 2 to 4 eV, HSE06 missed the measured gap, mostly an edge of absorption, by 0.4 eV on average, and was usually too wide.", "Coordinates of k are in the reciprocal axes of the conventional cell.", "The remaining notes are on the crystal's structure and ground state.", "r²SCAN puts Cu's and Ag's filled d levels too high, so such a compound's gap is typically 0.8 to 1.5 eV too narrow, and can close."], "caution": "Some of these results are doubtful; see the notes after them.", "values": {"refractive_index_at_long_wavelengths": 2.14, "electronic_permittivity": 4.6, "refractive_index_at_589_nm": 2.22, "refractive_index_at_589_nm_by_polarisation": {"nearly perpendicular to the bc plane": 2.15, "along b": 2.19, "at 8° from c": 2.31}, "birefringence_at_long_wavelengths": 0.132, "birefringence_at_589_nm": 0.157, "abbe_number": 21, "onset_of_direct_absorption_at_1_per_μm_eV": 3.71, "onset_above_band_gap_eV": 0.5, "onset_of_direct_absorption_at_10_per_μm_eV": 4.45, "direct_absorption_at_589_nm_per_μm": 0, "efficiency_of_an_ideal_solar_cell_0.5_μm_thick_by_direct_absorption_percent": 0.7}, "structure": {"cell": {"a": 13.087, "b": 3.829, "c": 7.298, "beta": 107.48}, "sites": [["Ag", "2a", 0, 0, 0], ["Nb", "2a", 0.0363, 0, 0.5403], ["Nb", "2a", 0.2632, 0, 0.9954], ["Nb", "2a", 0.3294, 0, 0.5475], ["O", "2a", 0.1199, 0, 0.8471], ["O", "2a", 0.1866, 0, 0.543], ["O", "2a", 0.2988, 0, 0.285], ["O", "2a", 0.3621, 0, 0.8514], ["O", "2a", 0.5031, 0, 0.5785], ["O", "2a", 0.7709, 0, 0.0261], ["O", "2a", 0.8757, 0, 0.5777], ["O", "2a", 0.9921, 0, 0.289]], "relaxed_in": "r²SCAN", "starting_structure": "a calculated one from the Alexandria database"}, "ground_state": {"method": "r²SCAN", "program": "dft", "energy_above_hull_meV_per_atom": 72, "magnetic_order": "none"}, "notes_on_the_results": {"notes": ["Every transition is moved up by 1.13 eV, which makes the least direct gap 3.47 eV, as in HSE06. The band gap in HSE06 is 3.21 eV, and without phonons nothing is absorbed between the two.", "The transition across r²SCAN's least direct gap, at the zone-boundary point k = (0.5, 0.5, 0), is forbidden or nearly so: its Kane energy 2|p|²/m is under 0.01 eV. The first transition at that point whose mean Kane energy is 1 eV or more lies 2.53 eV higher.", "Some polarisation reaches 1 per μm at 3.62 eV, and at 3.89 eV all of them do, a spread of 0.27 eV. The first polarisation lies along b and the last nearly perpendicular to the bc plane, 90° apart.", "Up to 10 eV, the mean ε₂, smoothed by 0.1 eV, has peaks of 2.8 at 4.8 eV and 7.3 at 6.0 eV.", "Spin–orbit coupling, which is left out, narrows the band gap by 0.07 eV, and may move the onsets by as much.", "The remaining notes are on the crystal's structure and ground state.", "Another structure of this formula, one built by analogy with a form of AgTa₃O₈, in space group P2_1/c, lies 72 meV per atom below the crystal.", "Another structure of this formula, a measured one (COD 7209349) in space group Ibam, lies 63 meV per atom below the crystal."]}, "run_times": {"this_property": ["HSE06 single point with band energies (12 atoms, 72 k-points, bands at 5 k-points): 45 s on 16 vCPUs (Intel Xeon).", "r²SCAN single point with independent-particle optics (12 atoms, 108 k-points, 106 bands, k·p interpolation between the k-points): 2.0 min on 4 vCPUs (Intel Xeon).", "r²SCAN single point with independent-particle optics (12 atoms, 108 k-points, 1 k-point for the optics, 33 empty bands): 54 s on 4 vCPUs (Intel Xeon).", "Together these used 24 vCPU-minutes."]}}